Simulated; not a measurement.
{"formula": "UAu2Sn", "space_group": "I4/mmm", "property": "electric field gradients and quadrupole couplings", "method": {"name": "r²SCAN", "program": "dft", "known_error": "In our tests on 74 crystals, none a known magnet or with a U, 83 quadrupole couplings lay typically 10% from the measured ones, but small ones can be far off, and in four salts with nearly degenerate d orbitals Fe's Mössbauer splittings were mostly 1.6 to 3 times too large."}, "notes": ["Spin–orbit coupling is left out, which can move the gradients at and beside U, Au and Sn. In our tests it moved some heavy elements' by next to nothing, and Bi's in Bi₂Se₃ by over half.", "The gradients are those of the magnetic state, whose order, uneven filling of the orbitals or slight distortion can give a site a gradient or an asymmetry that the structure's symmetry forbids.", "The remaining notes are on the crystal's structure and ground state.", "A partly filled 5f shell has several states in r²SCAN, and a calculation can end in one that is up to 0.1 eV per atom above the lowest, with another gap and another ranking of the magnetic orders. In our tests, r²SCAN's volumes for metals with moments on uranium ran from 4% too small to 7% too large. An order of the 5f electrons can distort a crystal far more here than it really does: in our tests it strained a cubic one by 3.5%.", "DFT can miss strong correlation in the 5f bands of uranium, so the real states at the Fermi level may be quite different.", "r²SCAN can give a metal moments that are too large, or that the real one lacks, and can choose the wrong order."], "caution": "Some of these results are doubtful; see the notes after them.", "values": {"sites": null}, "structure": {"cell": {"a": 4.896, "c": 7.413}, "sites": [["U", "2a", 0, 0, 0], ["Au", "4d", 0, 0.5, 0.25], ["Sn", "2b", 0, 0, 0.5]], "relaxed_in": "r²SCAN", "starting_structure": "a measured one from the Crystallography Open Database"}, "ground_state": {"method": "r²SCAN", "program": "dft", "energy_above_hull_meV_per_atom": 0, "magnetic_order": "antiferromagnetic"}, "notes_on_the_results": {"notes": ["The gradients are for atoms at rest. Vzz is the tensor's principal value of largest size, in 10²¹ V/m², and η its asymmetry. C_Q is the size of eQVzz/h, for ¹⁹⁷Au, which has spin 3/2 and Q = +547 mb (Stone, IAEA, INDC(NDS)-0833, 2021). None is given as a value, since a gradient at Au didn't settle.", "The gradient at Au didn't settle, since its Vzz of about −2.80 changes by 1.10 on a coarser mesh of k-points.", "Vzz at other sites: U −10.8, Sn +9.40. Vzz at U is unsure, since the f shell may be partly filled, and this calculation can't be relied on for which of its orbitals are filled.", "At another element's site that isn't called unsure, a coarser mesh of k-points may change the gradient by up to a quarter, or by 0.04 × 10²¹ V/m² where it is small.", "The remaining notes are on the crystal's structure and ground state.", "Its volume ends 5% larger than in the measured structure from which it began, which is beyond the usual error.", "The crystal's relaxation began in space group Fm-3m with 4 atoms in the primitive cell, and didn't keep that symmetry.", "The ground state's moments on uranium are the spins alone, without the orbital moments that spin–orbit coupling brings. The real moments on uranium, and their order, may be quite different, and in many such metals they vanish."]}, "run_times": {"this_property": ["r²SCAN single point with electric field gradients, 2 runs (16 atoms, spin-polarised, 800 eV cutoff): 2.8 min (245 k-points) and 4.1 min (600 k-points) on 16 vCPUs (AMD EPYC)."]}}